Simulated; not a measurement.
{"material": "amorphous SiO₂/largely crystalline HfO₂ with an oxide layer of 75% Sc and 25% Nb", "family": "dipole layers between amorphous silica and largely crystalline hafnia", "design": {"dopant": "Sc", "codopant": "Nb", "share": 25}, "added_cations_1e14_per_cm2": {"Nb": 1.81, "Sc": 5.44}, "method": "Learned potentials made this structure. NEP89 quenched the two films, and PET-MAD relaxed them, and then, with every mass set to 25 u, melted the middle of the stack at 5000 K, held it at 3200 K for 4.5 ps, cooled it to 1400 K in 9 ps and then to 100 K, and relaxed it. r²SCAN at 500 eV (PAW, Γ point, dipole correction) then relaxed it for up to 12 steps, towards 0.12 eV/Å. Atoms tagged 0 stayed where the potentials put them, and those tagged 2 moved as one body. The undoped stacks' and crystalline oxides' values were calculated beforehand in the DFT code, with the same PAW files. A threshold shift is the vacuum step of a blank, which is the same stack with a layer of HfO₂, less this stack's.", "check_against_measurements": "This method missed its check: for six elements, differences between mean shifts were 0.32 V off, where 0.25 was allowed and predicting no change gives 0.44. That supports a large change's direction, and not its size. The other quantities are unchecked. No measured shift was compared for Nb. Measured with Sc alone, in other stacks: −0.05 V for a whole film of its oxide, with fixed charge taken out (Adachi et al., ECS Transactions 11(4), 157, 2007).", "limits": "There is no silicon channel, gate metal or fixed charge, and the layer was put at the interface by hand. The potentials have no explicit long-range electrostatics. PET-MAD's energies favour large dipoles more than r²SCAN's do, so it probably exaggerates differences between layers. The slab's free faces can set its gap. The melt's height is fixed by an assumed volume for each oxide, which the added thickness mostly repeats.", "note": "This is one small glass. Its step scatters from glass to glass by 0.6 to 1.2 V, depending on the layer, so only the mean of many is a prediction. A state's shares are as the DFT code divides it among the atoms, and another division would give other shares.", "zero_of_the_shifts": "The blank only adds HfO₂ to HfO₂, which should shift nothing, yet its vacuum step lies 0.26 ± 0.05 V from that of the stack with no layer, for an unknown cause. So the zero of these shifts is unsure by about that much, and those from the blank were mostly more negative than the measured ones. This layer's mean shift is negative from the blank and positive from the stack with no layer, so the calculation doesn't show which way it moves a threshold.", "threshold_shift_of_all_cells_V": {"mean": -0.209, "standard_error": 0.058, "cells": 128, "mean_from_the_stack_with_no_layer": 0.055}, "r2SCAN": {"vacuum_step_hafnia_less_silica_eV": -1.9, "slab_gap_eV": 3.111, "highest_filled_state_shares": {"O": 0.92, "Si": 0.01, "Hf": 0.03, "Sc": 0.03, "Nb": 0.0}, "lowest_empty_state_shares": {"O": 0.29, "Si": 0.0, "Hf": 0.05, "Sc": 0.01, "Nb": 0.65}, "threshold_shift_V": 0.315, "largest_force_left_eV_per_angstrom": 0.085, "dopants": {"Nb": {"effective_coordination_number": 4.27, "oxygen_bond_angstrom": 1.92, "share_of_its_oxygens_on_Si": 0.2, "share_of_its_oxygens_on_Hf": 0.5}, "Sc": {"effective_coordination_number": 4.72, "oxygen_bond_angstrom": 2.074, "share_of_its_oxygens_on_Si": 0.39, "share_of_its_oxygens_on_Hf": 0.57}}, "Si_O_Si_bridges": 40, "oxygens_on_one_Si": 16, "O_O_bonds": 0}, "structure_from_the_learned_potentials": {"cell_angstrom": [10.5, 10.5, 29.0], "elements": "O O Si O O O O Si O O O Si O O O Si O Si Si O O O O O O O Si O Si Si O O O Si O O Si O Si O Si O O O O Si O O Si O Si O O O O Si O O Si O O Si Si O O Si Si O Si Si O O O Hf O Hf O Hf Hf Hf Hf Hf O O O O O Hf O O O O O O O Hf O Hf O Hf O Hf O O Hf O Hf O Hf O O O Hf O O O O Hf O O O O O Hf O Hf Hf O O O Hf O Hf O O O O Hf O Hf O O O O Sc O O Nb O Sc O O O Sc O O O O Nb O Sc O Sc Sc O O", "tags": "0111011001111001111101001101100101010000011001100000110001111011000011011112221212222212111212112221222111221211112221221212112112111111222221211111111111111111111111", "positions_angstrom": [[8.967, 6.445, 8.226], [7.704, 1.153, 12.972], [4.135, 2.768, 14.354], [4.902, 6.877, 9.724], [9.405, 0.626, 8.112], [8.281, 6.49, 12.474], [5.602, 5.092, 11.41], [9.169, 3.607, 6.357], [5.308, 5.463, 5.398], [0.46, 3.215, 16.355], [3.406, 6.509, 11.962], [7.41, 7.682, 11.826], [4.972, 1.397, 14.746], [7.286, 8.563, 7.99], [1.901, 3.538, 7.639], [1.926, 9.424, 13.608], [8.608, 0.442, 10.582], [2.039, 4.284, 9.071], [9.651, 10.398, 9.507], [2.884, 9.454, 9.746], [4.008, 9.13, 7.479], [3.634, 4.699, 9.187], [6.119, 5.39, 7.831], [0.86, 5.498, 8.9], [3.783, 1.388, 11.348], [9.143, 4.948, 10.34], [3.455, 10.267, 8.474], [10.44, 5.144, 12.604], [1.597, 9.378, 10.699], [6.698, 5.622, 6.279], [3.082, 10.198, 5.317], [0.629, 0.093, 10.144], [2.336, 0.606, 7.65], [7.57, 0.112, 11.792], [7.866, 4.524, 5.932], [5.983, 8.813, 15.344], [9.377, 0.523, 6.485], [7.292, 7.122, 5.924], [1.704, 3.716, 6.036], [3.676, 7.601, 5.183], [1.979, 0.696, 6.056], [3.354, 8.729, 13.933], [5.816, 7.568, 12.115], [3.804, 6.419, 7.363], [4.608, 0.813, 8.997], [6.7, 7.372, 15.621], [7.933, 9.112, 12.346], [8.884, 2.026, 6.033], [8.414, 7.812, 8.9], [9.402, 3.874, 7.942], [4.685, 5.792, 8.554], [0.396, 0.261, 5.908], [1.719, 3.385, 10.371], [1.924, 10.128, 12.146], [2.661, 4.949, 5.474], [9.754, 5.168, 8.847], [0.123, 4.007, 5.675], [7.268, 1.028, 16.135], [6.202, 3.725, 11.948], [3.707, 3.446, 15.8], [7.632, 7.498, 10.251], [7.172, 8.71, 6.356], [8.955, 5.09, 11.95], [5.987, 2.61, 10.78], [8.358, 9.813, 5.987], [4.127, 9.036, 5.862], [3.829, 6.07, 5.78], [2.122, 2.226, 5.48], [4.855, 6.527, 11.306], [5.128, 1.218, 10.513], [5.762, 9.239, 5.69], [9.63, 8.811, 9.19], [8.961, 4.126, 18.19], [7.299, 2.692, 17.502], [8.879, 9.621, 18.245], [3.795, 9.366, 22.282], [0.294, 5.484, 23.762], [2.042, 1.529, 23.385], [0.176, 8.524, 18.491], [7.29, 4.122, 22.292], [5.594, 5.362, 19.654], [2.043, 6.781, 23.39], [9.033, 5.532, 21.81], [7.295, 7.929, 23.817], [9.031, 0.281, 21.799], [0.293, 7.927, 23.812], [3.778, 9.635, 20.099], [0.293, 4.118, 22.287], [5.674, 6.367, 14.803], [1.964, 1.75, 17.841], [7.241, 9.626, 20.207], [5.546, 8.251, 22.001], [3.836, 4.304, 20.149], [2.042, 5.531, 21.806], [0.323, 1.77, 19.817], [10.188, 7.582, 15.243], [7.29, 2.676, 23.814], [7.292, 9.367, 22.282], [9.039, 3.005, 21.998], [8.862, 5.454, 19.708], [9.042, 8.251, 21.998], [0.292, 9.366, 22.283], [7.287, 0.234, 23.756], [9.316, 1.717, 17.864], [5.507, 0.043, 16.207], [1.663, 7.265, 18.892], [9.038, 1.531, 23.384], [5.541, 3.005, 22.0], [2.11, 0.677, 19.758], [5.544, 5.533, 21.808], [3.825, 1.693, 19.732], [0.465, 6.077, 16.027], [1.75, 0.215, 16.524], [3.516, 7.314, 16.5], [3.794, 0.232, 23.755], [2.044, 3.002, 21.995], [0.293, 2.675, 23.807], [7.386, 8.269, 18.623], [5.54, 0.282, 21.796], [3.793, 7.926, 23.812], [7.255, 1.579, 19.488], [2.043, 8.252, 21.998], [7.12, 6.751, 19.866], [5.544, 6.78, 23.395], [2.619, 5.819, 14.348], [8.991, 0.578, 19.658], [5.541, 1.527, 23.385], [1.888, 9.743, 18.334], [7.307, 4.284, 20.244], [0.285, 0.234, 23.755], [5.516, 0.46, 19.615], [5.349, 1.534, 17.718], [2.273, 5.554, 19.635], [0.352, 9.029, 16.471], [0.329, 4.601, 19.96], [5.691, 4.06, 18.129], [7.29, 5.485, 23.772], [9.042, 6.782, 23.394], [3.79, 2.674, 23.814], [3.793, 4.118, 22.289], [2.04, 0.279, 21.802], [7.434, 3.572, 15.803], [3.793, 5.484, 23.764], [4.113, 6.705, 19.275], [7.064, 2.209, 14.48], [5.642, 9.437, 18.146], [0.176, 9.633, 20.182], [3.903, 7.085, 14.762], [9.271, 7.095, 18.597], [2.104, 2.034, 11.773], [5.452, 3.366, 13.404], [0.872, 8.129, 13.678], [3.541, 10.091, 16.512], [1.461, 6.473, 12.332], [6.655, 7.056, 17.201], [6.095, 0.048, 11.09], [2.784, 2.772, 13.481], [2.178, 4.4, 17.98], [0.125, 3.074, 18.162], [8.249, 7.418, 15.177], [1.837, 4.609, 15.92], [1.504, 0.137, 14.557], [3.59, 8.407, 18.344], [3.931, 3.009, 18.043], [7.796, 3.944, 12.358], [1.093, 7.905, 11.011]]}, "structure_after_r2SCAN": {"cell_angstrom": [10.5, 10.5, 29.0], "elements": "O O Si O O O O Si O O O Si O O O Si O Si Si O O O O O O O Si O Si Si O O O Si O O Si O Si O Si O O O O Si O O Si O Si O O O O Si O O Si O O Si Si O O Si Si O Si Si O O O Hf O Hf O Hf Hf Hf Hf Hf O O O O O Hf O O O O O O O Hf O Hf O Hf O Hf O O Hf O Hf O Hf O O O Hf O O O O Hf O O O O O Hf O Hf Hf O O O Hf O Hf O O O O Hf O Hf O O O O Sc O O Nb O Sc O O O Sc O O O O Nb O Sc O Sc Sc O O", "tags": "0111011001111001111101001101100101010000011001100000110001111011000011011112221212222212111212112221222111221211112221221212112112111111222221211111111111111111111111", "positions_angstrom": [[8.967, 6.445, 8.226], [7.668, 1.116, 12.986], [3.959, 2.684, 14.318], [4.862, 6.843, 9.773], [9.405, 0.626, 8.112], [8.348, 6.491, 12.47], [5.495, 5.037, 11.461], [9.169, 3.607, 6.357], [5.308, 5.463, 5.398], [0.155, 3.067, 16.352], [3.439, 6.564, 12.134], [7.441, 7.661, 11.817], [4.748, 1.287, 14.718], [7.286, 8.563, 7.99], [1.901, 3.538, 7.639], [1.669, 9.35, 13.585], [8.634, 0.459, 10.597], [2.039, 4.287, 9.06], [9.658, 10.403, 9.505], [2.9, 9.445, 9.749], [4.008, 9.13, 7.479], [3.63, 4.692, 9.175], [6.119, 5.39, 7.831], [0.86, 5.498, 8.9], [3.764, 1.294, 11.363], [9.143, 4.926, 10.337], [3.455, 10.267, 8.474], [10.404, 5.06, 12.62], [1.6, 9.335, 10.674], [6.698, 5.622, 6.279], [3.082, 10.198, 5.317], [0.654, 0.077, 10.109], [2.336, 0.606, 7.65], [7.576, 0.094, 11.78], [7.866, 4.524, 5.932], [5.62, 8.65, 15.28], [9.377, 0.523, 6.485], [7.292, 7.122, 5.924], [1.704, 3.716, 6.036], [3.676, 7.601, 5.183], [1.979, 0.696, 6.056], [3.093, 8.703, 13.998], [5.862, 7.525, 12.136], [3.804, 6.419, 7.363], [4.608, 0.813, 8.997], [6.432, 7.25, 15.521], [7.964, 9.096, 12.318], [8.884, 2.026, 6.033], [8.414, 7.812, 8.9], [9.402, 3.874, 7.942], [4.685, 5.792, 8.554], [0.396, 0.261, 5.908], [1.712, 3.387, 10.357], [1.831, 10.071, 12.143], [2.661, 4.949, 5.474], [9.754, 5.168, 8.847], [0.123, 4.007, 5.675], [6.937, 0.808, 16.173], [6.134, 3.684, 11.986], [3.454, 3.332, 15.755], [7.631, 7.463, 10.242], [7.172, 8.71, 6.356], [8.928, 5.045, 11.943], [5.948, 2.575, 10.808], [8.358, 9.813, 5.987], [4.127, 9.036, 5.862], [3.829, 6.07, 5.78], [2.122, 2.226, 5.48], [4.845, 6.512, 11.366], [5.111, 1.179, 10.524], [5.762, 9.239, 5.69], [9.62, 8.812, 9.215], [8.592, 3.894, 18.187], [6.945, 2.476, 17.522], [8.556, 9.404, 18.218], [3.441, 9.122, 22.269], [-0.06, 5.241, 23.749], [1.688, 1.286, 23.373], [-0.154, 8.298, 18.415], [6.937, 3.878, 22.279], [5.238, 5.113, 19.661], [1.69, 6.538, 23.377], [8.679, 5.289, 21.798], [6.941, 7.686, 23.804], [8.677, 0.038, 21.786], [-0.061, 7.684, 23.8], [3.42, 9.393, 20.089], [-0.061, 3.875, 22.275], [5.418, 6.222, 14.725], [1.574, 1.58, 17.865], [6.89, 9.381, 20.193], [5.192, 8.008, 21.988], [3.471, 4.062, 20.138], [1.688, 5.288, 21.794], [-0.037, 1.539, 19.832], [9.912, 7.403, 15.068], [6.937, 2.433, 23.802], [6.939, 9.124, 22.27], [8.686, 2.762, 21.986], [8.506, 5.213, 19.689], [8.688, 8.008, 21.985], [-0.062, 9.123, 22.271], [6.934, -0.009, 23.744], [9.005, 1.486, 17.837], [5.141, -0.131, 16.182], [1.348, 7.064, 18.868], [8.685, 1.288, 23.372], [5.187, 2.762, 21.988], [1.748, 0.435, 19.743], [5.19, 5.29, 21.796], [3.466, 1.448, 19.714], [0.153, 5.925, 15.95], [1.335, 0.07, 16.488], [3.285, 7.222, 16.456], [3.44, -0.012, 23.742], [1.691, 2.759, 21.983], [-0.061, 2.432, 23.795], [7.061, 8.048, 18.598], [5.186, 0.039, 21.784], [3.44, 7.683, 23.8], [6.923, 1.332, 19.485], [1.689, 8.009, 21.985], [6.755, 6.497, 19.798], [5.191, 6.537, 23.382], [2.341, 5.759, 14.314], [8.665, 0.34, 19.65], [5.187, 1.284, 23.372], [1.541, 9.548, 18.269], [6.952, 4.038, 20.239], [-0.069, -0.009, 23.742], [5.162, 0.228, 19.591], [5.007, 1.331, 17.725], [1.931, 5.334, 19.601], [0.024, 8.79, 16.388], [-0.006, 4.359, 19.911], [5.338, 3.838, 18.132], [6.936, 5.242, 23.76], [8.688, 6.539, 23.381], [3.436, 2.431, 23.802], [3.439, 3.875, 22.276], [1.686, 0.036, 21.79], [7.113, 3.365, 15.842], [3.439, 5.241, 23.751], [3.771, 6.464, 19.263], [6.829, 1.991, 14.518], [5.282, 9.226, 18.115], [-0.149, 9.384, 20.151], [3.667, 7.007, 14.699], [8.955, 6.887, 18.67], [2.05, 1.949, 11.681], [5.337, 3.254, 13.408], [0.651, 8.033, 13.572], [3.16, 10.114, 16.433], [1.419, 6.391, 12.293], [6.442, 6.921, 17.094], [6.11, 0.015, 11.068], [2.637, 2.699, 13.408], [1.91, 4.262, 17.915], [-0.218, 2.85, 18.14], [7.96, 7.372, 15.046], [1.544, 4.483, 15.857], [1.114, 0.019, 14.522], [3.234, 8.155, 18.353], [3.576, 2.802, 18.023], [7.728, 3.955, 12.34], [1.134, 7.841, 10.958]]}, "run_times": ["melt and quench of 2 cells with the learned potential PET-MAD, 64 runs (166 atoms): 2,977 to 4,756 s each on 4 vCPUs (AMD EPYC, Intel Xeon).", "r²SCAN relaxation, 128 runs (166 atoms): 106 to 1,069 s each on 16 vCPUs (AMD EPYC, Intel Xeon).", "HSE06 single point, 4 runs (166 atoms): 467 to 502 s each on 16 vCPUs (AMD EPYC)."]}